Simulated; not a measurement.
{"formula": "SrB2S4", "space_group": "P2_1/c", "property": "electric field gradients and quadrupole couplings", "method": {"name": "r²SCAN", "program": "dft", "known_error": "In our tests on 74 crystals, 83 quadrupole couplings of various elements lay typically 10% from the measured ones, and within 25% four times in five, though small ones can be far off."}, "notes": ["The gradients are for atoms at rest. Vzz is the tensor's principal value of largest size. A coupling is the size of eQVzz/h, for the isotope's tabulated quadrupole moment Q (Stone, IAEA, INDC(NDS)-0833, 2021). A site's number counts its element's sites in the structure's order.", "The remaining notes are on the crystal's structure and ground state.", "The gap in r²SCAN is typically 20 to 30% too narrow, by our tests."], "caution": "Some of these results are doubtful; see the notes after them.", "values": {"sites": {"Sr": {"Vzz_1e21_V_per_m2": -3.18, "asymmetry": 0.35, "isotope": "87Sr", "quadrupole_coupling_size_MHz": 23.5, "highest_NQR_line_MHz": 3.87}, "B1": {"Vzz_1e21_V_per_m2": 0.172, "asymmetry": 0.9, "Vzz_axis": "at 82° to its shortest bond (to S)", "isotope": "11B", "quadrupole_coupling_size_MHz": 0.169, "highest_NQR_line_MHz": 0.095}, "B2": {"Vzz_1e21_V_per_m2": 0.51, "asymmetry": 0.97, "isotope": "11B", "quadrupole_coupling_size_MHz": 0.502, "highest_NQR_line_MHz": 0.288}, "S1": {"Vzz_1e21_V_per_m2": -12.4, "asymmetry": 0.86, "isotope": "33S", "quadrupole_coupling_size_MHz": 20.8, "highest_NQR_line_MHz": 11.6}, "S2": {"Vzz_1e21_V_per_m2": -12.3, "asymmetry": 0.4, "isotope": "33S", "quadrupole_coupling_size_MHz": 20.7, "highest_NQR_line_MHz": 10.6}, "S3": {"Vzz_1e21_V_per_m2": -12.1, "asymmetry": 0.84, "isotope": "33S", "quadrupole_coupling_size_MHz": 20.3, "highest_NQR_line_MHz": 11.3}, "S4": {"Vzz_1e21_V_per_m2": -13.2, "asymmetry": 0.8, "isotope": "33S", "quadrupole_coupling_size_MHz": 22.2, "highest_NQR_line_MHz": 12.2}}}, "structure": {"cell": {"a": 6.513, "b": 14.203, "c": 6.12, "beta": 109.98}, "sites": [["Sr", "4e", 0.1894, 0.1034, 0.3044], ["B", "4e", 0.2706, 0.7278, 0.8203], ["B", "4e", 0.4653, 0.5839, 0.5689], ["S", "4e", 0.0855, 0.7389, 0.0064], ["S", "4e", 0.2674, 0.0077, 0.8564], ["S", "4e", 0.3703, 0.5997, 0.83], ["S", "4e", 0.4728, 0.1958, 0.0608]], "relaxed_in": "r²SCAN", "starting_structure": "a measured one from the Crystallography Open Database"}, "ground_state": {"method": "r²SCAN", "program": "dft", "energy_above_hull_meV_per_atom": 0, "magnetic_order": "none"}, "notes_on_the_results": {"notes": ["By Löwdin's projections, B1's p orbital along the axis of Vzz holds 0.77 electrons, and the two across it 0.78 each on average; B2's p orbital along the axis of Vzz holds 0.73 electrons, and the two across it 0.78 each on average. These counts move charge from anions to cations, so they compare only between sites with like neighbours, and to about 0.03 electron. So small an imbalance says little about the gradient.", "Where the asymmetry is near 1, Vzz's sign and axis say little."]}, "run_times": {"this_property": ["r²SCAN single point with electric field gradients (28 atoms, 80 k-points): 6 s on 16 vCPUs (AMD EPYC).", "r²SCAN single point (28 atoms, 80 k-points): 9 s on 16 vCPUs (AMD EPYC).", "Together these used 4.0 vCPU-minutes."]}}